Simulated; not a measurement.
{"subject": "Si with Ge on 1.56% of the Si sites (7.7×10²⁰ cm⁻³)", "series": ["Dopants on 1.56% of the Si sites of Si (7.7×10²⁰ cm⁻³)", "Ge in Si"], "host": {"name": "Si", "space_group": "Fd-3m", "conventional_vectors_ang": {"a": [5.444, 0.0, 0.0], "b": [0.0, 5.444, 0.0], "c": [0.0, 0.0, 5.444]}, "about": "Its lattice was relaxed beforehand in our DFT code, with r²SCAN.", "conduction_edge_at": "0.83 of the way from Γ to X", "valence_edge_at": "Γ"}, "cell": {"about": "One neutral dopant in a periodic cell with the undoped lattice, so the dopants form an ordered array, all of them substitutional, with no pairs, clusters or compensating defects. It doesn't show whether so much can be dissolved, or how much of it would be active in a real sample. In particular, one neutral dopant can't form a negative DX centre by taking another's electron.", "formula": "Si63Ge", "nearest_dopants_apart_ang": 10.9, "vectors_ang": [[10.889, 0.0, 0.0], [0.0, 10.889, 0.0], [0.0, 0.0, 10.889]]}, "structure": {"method": "r²SCAN in VASP 6.6.1 (our patched build), on a k-mesh of 3×3×3, through Γ, with our own optimiser. PBEsol first relaxed 6 starts with no symmetry in a cell of 64 atoms: the dopant on its site, with its neighbours moved out or in, with a bond broken in either of two ways, and shaken. r²SCAN then relaxed the lowest few there, each with the symmetry that it nearly had, and the best once more with no symmetry and a bond stretched. A form with less symmetry is taken only if it's lower by about 0.03 eV. In r²SCAN, a dopant whose valence differs from the replaced atom's began with a moment, and unless one is given lost it, or was lower without it. A hybrid's own relaxation, which wasn't run, might trap a carrier that this leaves free.", "site": "Si site, beside 4 Si", "point_group": "-43m", "keeps_the_site's_symmetry": true, "dopant's_move_ang": 0.0, "bonds_ang": ["Si 2.392", "Si 2.392", "Si 2.392", "Si 2.392"], "the_replaced_atom's_bonds_ang": ["Si 2.357", "Si 2.357", "Si 2.357", "Si 2.357"], "atoms_near_the_dopant_ang": ["Ge 0.000 0.000 0.000", "Si -1.381 -1.381 -1.381", "Si -1.381 1.381 1.381", "Si 1.381 -1.381 1.381", "Si 1.381 1.381 -1.381", "Si 0.000 2.727 2.726", "Si 0.000 2.727 -2.727", "Si 0.000 -2.726 2.726", "Si 0.000 -2.726 -2.727", "Si 2.727 0.000 2.726", "Si 2.727 0.000 -2.727", "Si 2.727 2.727 0.000", "Si 2.727 -2.726 0.000", "Si -2.727 0.000 2.726", "Si -2.727 0.000 -2.727", "Si -2.727 2.727 0.000", "Si -2.727 -2.726 0.000"]}, "lattice_strain": {"method": "r²SCAN in VASP 6.6.1 (our patched build): the doped cell's stress, less the undoped cell's and corrected for the plane waves' cutoff and the forces left on its atoms, over the host's stiffness. This is the strain that would free the cell, to first order, averaged over the dopant's orientations. It includes the free carriers' own effect. The bands below are at the undoped lattice, and the gap's further change is the undoped host's under this strain, in r²SCAN.", "known_error": "Against measured lattices, for 17 dopants in Si, Ge, diamond, GaAs, GaSb and two oxides, the median error in the strain over the dopants' density was 0.25 Å³, or 9%, with every sign right, which passed our check. In those oxides, Nb's in SrTiO₃ was 1% too large, and Sn's in In₂O₃ 37% too small. It has no layered host.", "mean_linear_strain_percent": 0.059, "linear_strain_over_the_dopants'_density_ang3": 0.76, "gap's_further_change_eV": 0.003}, "bands": {"method": "Each method is a self-consistent run in VASP 6.6.1 (our patched build) on the structure above, with a Gaussian smearing of 0.08 eV and no spin–orbit coupling. Our own script unfolds its orbitals by projecting them on the host's Bloch states. A doped cell's band edge is where most of the weight of the host's edge state has gone, so the dopant's own states may lie in the gap beyond it. Where the dopant splits degenerate states, an edge or valley is the mean of those that fold onto one k-point of the cell. Changes are from the same cell with no dopant, and an edge's own shift is against the mean potential at the cores of the host's atoms beyond the dopant's neighbours. A share on an atom is that of the weight within all the atoms' spheres. Carriers count as free where over half of their orbital (or 35%, if that gives a whole number of them) lies on the host's few states nearest the edge, or nearly all on its nearest dozen, and the edge itself holds some. Two filled orbitals that share one such state evenly count as one. The plane waves reach 430 eV, with the PAW files Ge_d_GW and Si_GW. The array folds host states near the conduction edge onto each other, and the dopant's self-consistent potential mixes them. The scattering potential is the root-mean-square matrix element between those that first become nearly level, about 0.04 eV from the edge and 0.58 Å⁻¹ apart, times the cell's volume. Where a second band is nearly level at the same wavevector, the mean includes the element with it too, which may be zero by symmetry. In the Born approximation the rate of scattering between them goes as its square. It isn't a mobility, and says nothing of scattering between other states. It's left out where the dopant mixes them strongly with further levels.", "known_error": "For 11 isovalent dopants in tetrahedral hosts and In₂O₃, HSE06's change of gap, with the lattice free, always had the measured sign, and a median error of 0.02 eV, or 18% (15 to 34% in the meta-GGAs). It missed our check on the differences between one host's dopants. In our tests on F in ZnO and Al in Si, a cutoff of 620 eV with finer grids moved the meta-GGAs' change of gap, Fermi level and mass by at most 1%. For Al in 54 atoms of Si, a finer k-mesh moved HSE06's by 3%, 1% and under 1%. The array's shape matters. For 147 dopants in two shapes of cell, scaled to one concentration, r²SCAN's change of gap differed by a median of 0.012 eV (28% of it), and for one in ten by over 0.04 eV, or more than its own size.", "HSE06, a screened hybrid": {"k_mesh": "2×2×2, shifted off Γ", "spin": "It was run without spin.", "outcome": "It gives no free carriers.", "undoped_gap_eV": 1.142, "gap_change_eV": -0.007, "conduction_edge": {"shift_eV": 0.003, "weight_kept_percent": 99, "on_the_dopant_percent": 2.0}, "valence_edge": {"shift_eV": 0.01, "weight_kept_percent": 100, "on_the_dopant_percent": 2.5}, "gap_between_the_cell's_filled_and_empty_bands_at_the_k_points_run_eV": 1.135, "conduction_band_at_the_level_that_one_electron_for_each_dopant_would_reach": {"slope_over_the_undoped_band's": 1.0, "at_each_pair_of_k_points": [1.0, 1.0, 1.0, 1.0], "with_only_the_seven_nearest_put_down_to_the_array": 1.0, "with_the_array's_own_slowing": 1.0, "weight_kept_percent": 99, "on_the_dopant_percent": 2.0, "mostly_in_its_shell": "s", "on_the_replaced_atom_when_undoped_percent": 1.6}, "scattering_potential_for_electrons_eV_ang3": 11.0}, "r²SCAN, a meta-GGA": {"k_mesh": "6×6×6, shifted off Γ", "spin": "It was run without spin.", "outcome": "It gives no free carriers.", "undoped_gap_eV": 0.779, "gap_change_eV": -0.005, "conduction_edge": {"shift_eV": 0.003, "weight_kept_percent": 99, "on_the_dopant_percent": 1.9}, "valence_edge": {"shift_eV": 0.009, "weight_kept_percent": 100, "on_the_dopant_percent": 2.5}, "gap_between_the_cell's_filled_and_empty_bands_at_the_k_points_run_eV": 0.773, "conduction_band_at_the_level_that_one_electron_for_each_dopant_would_reach": {"slope_over_the_undoped_band's": 1.0, "at_each_pair_of_k_points": [1.0, 1.0, 1.0, 1.0], "with_only_the_seven_nearest_put_down_to_the_array": 1.0, "with_the_array's_own_slowing": 1.0, "weight_kept_percent": 99, "on_the_dopant_percent": 2.0, "mostly_in_its_shell": "s", "on_the_replaced_atom_when_undoped_percent": 1.6}, "scattering_potential_for_electrons_eV_ang3": 12.0}, "TASK, a meta-GGA made for band gaps": {"k_mesh": "6×6×6, shifted off Γ", "spin": "It was run without spin.", "outcome": "It gives no free carriers.", "undoped_gap_eV": 1.024, "gap_change_eV": -0.006, "conduction_edge": {"shift_eV": 0.004, "weight_kept_percent": 99, "on_the_dopant_percent": 2.0}, "valence_edge": {"shift_eV": 0.009, "weight_kept_percent": 100, "on_the_dopant_percent": 2.5}, "gap_between_the_cell's_filled_and_empty_bands_at_the_k_points_run_eV": 1.019, "conduction_band_at_the_level_that_one_electron_for_each_dopant_would_reach": {"slope_over_the_undoped_band's": 1.0, "at_each_pair_of_k_points": [1.0, 1.0, 1.0, 1.0], "with_only_the_seven_nearest_put_down_to_the_array": 1.0, "with_the_array's_own_slowing": 0.99, "weight_kept_percent": 98, "on_the_dopant_percent": 2.0, "mostly_in_its_shell": "s", "on_the_replaced_atom_when_undoped_percent": 1.6}, "scattering_potential_for_electrons_eV_ang3": 16.0}, "LAK, a meta-GGA made for gaps and bonding": {"k_mesh": "6×6×6, shifted off Γ", "spin": "It was run without spin.", "outcome": "It gives no free carriers.", "undoped_gap_eV": 1.137, "gap_change_eV": -0.007, "conduction_edge": {"shift_eV": 0.003, "weight_kept_percent": 99, "on_the_dopant_percent": 1.9}, "valence_edge": {"shift_eV": 0.01, "weight_kept_percent": 100, "on_the_dopant_percent": 2.5}, "gap_between_the_cell's_filled_and_empty_bands_at_the_k_points_run_eV": 1.13, "conduction_band_at_the_level_that_one_electron_for_each_dopant_would_reach": {"slope_over_the_undoped_band's": 1.0, "at_each_pair_of_k_points": [1.0, 1.0, 1.0, 1.0], "with_only_the_seven_nearest_put_down_to_the_array": 1.0, "with_the_array's_own_slowing": 1.0, "weight_kept_percent": 99, "on_the_dopant_percent": 1.9, "mostly_in_its_shell": "s", "on_the_replaced_atom_when_undoped_percent": 1.6}, "scattering_potential_for_electrons_eV_ang3": 12.0}, "agreement": "The methods agree on the number of free carriers. At the undoped lattice the gap changes by no more than 0.01 eV in HSE06, r²SCAN, TASK and LAK."}, "repeat_in_a_second_code": {"method": "This case was drawn to be run in PBEsol in both VASP and Quantum ESPRESSO 7.5 (PseudoDojo's norm-conserving potentials, at 90 Ry), on the same structure and k-points. That tests the programs and potentials, and not the functional or our unfolding, since both take VASP's weights. Nor are these strains predictions, as the atoms aren't at rest in PBEsol.", "gap_change_eV": {"VASP": -0.005, "Quantum ESPRESSO": -0.005}, "conduction_band's_slope_over_the_undoped_one's": {"VASP": 1.001, "Quantum ESPRESSO": 1.001, "difference_percent": 0}, "scattering_potential_for_electrons_eV_ang3": {"VASP": 12, "Quantum ESPRESSO": 12, "difference_percent": 0}, "linear_strain_over_the_dopants'_density_ang3": {"VASP": 0.72, "Quantum ESPRESSO": 0.73, "difference_percent": 1}}, "run_times": ["PBEsol bands of the doped cell in Quantum ESPRESSO (64 atoms): 950 s on 32 vCPUs (AMD EPYC).", "PBEsol bands of the undoped cell in Quantum ESPRESSO (64 atoms): 759 s on 32 vCPUs (AMD EPYC)."]}